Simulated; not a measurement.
{"formula": "Sr4Zn2GaSi5", "space_group": "P-6m2", "property": "electric field gradients and quadrupole couplings", "method": {"name": "r²SCAN", "program": "dft", "known_error": "In our tests on 74 crystals, 83 quadrupole couplings of various elements lay typically 10% from the measured ones, and within 25% four times in five, though small ones can be far off."}, "caution": "Some of these results are doubtful; see the notes after them.", "structure": {"cell": {"a": 4.193, "c": 18.646}, "sites": [["Sr", "2g", 0, 0, 0.1306], ["Sr", "2g", 0, 0, 0.3749], ["Zn", "2h", "1/3", "2/3", 0.2525], ["Ga", "1e", "2/3", "1/3", 0], ["Si", "1c", "1/3", "2/3", 0], ["Si", "1d", "1/3", "2/3", 0.5], ["Si", "1f", "2/3", "1/3", 0.5], ["Si", "2i", "2/3", "1/3", 0.2518]], "relaxed_in": "r²SCAN", "starting_structure": "a calculated one, made by putting other elements into a structure from the Materials Project or the Crystallography Open Database and relaxing it with the learned potential PET-OMat"}, "values": {"sites": null}, "ground_state": {"method": "r²SCAN", "program": "dft", "energy_above_hull_meV_per_atom": 42, "magnetic_order": "none"}, "notes_on_the_results": {"notes": ["The gradients are for atoms at rest. Vzz is the tensor's principal value of largest size, in 10²¹ V/m², and η its asymmetry. C_Q is the size of eQVzz/h, for ⁶⁹Ga, which has spin 3/2 and Q = +171 mb (Stone, IAEA, INDC(NDS)-0833, 2021). A site's number counts its element's sites in the structure's order. None is given as a value, since a gradient at Ga didn't settle.", "The gradient at Ga didn't settle, since its Vzz of about 0.00 changes by 0.26 on a coarser mesh of k-points.", "Vzz at other sites: Sr1 −0.35, Sr2 −1.00, Zn +10.3, Si1 −1.58, Si2 −3.45, Si3 −3.71, Si4 +0.37. Vzz at Si4 is unsure, since it changes much with the k-points.", "At another element's site that isn't called unsure, a coarser mesh of k-points may change the gradient by up to a quarter, or by 0.04 × 10²¹ V/m² where it is small."]}, "run_times": {"this_property": ["r²SCAN single point with electric field gradients (12 atoms, 900 k-points): 18 s on 16 vCPUs (AMD EPYC).", "r²SCAN single point with electric field gradients (12 atoms, 432 k-points): 29 s on 4 vCPUs (AMD EPYC).", "Together these used 6.7 vCPU-minutes."]}}